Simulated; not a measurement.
{"property": "core-level binding energies and their shifts (XPS)", "molecule": "SiH2(NMe2)2", "molecule_name": "bis(dimethylamino)silane", "structure_from": "One conformer of a single free molecule, which r²SCAN+rVV10 in our DFT code relaxed from the learned potential OrbMol's. Some such vapours are largely dimers, and some of these compounds may never have been made.", "series": ["Core levels of the dimethylaminosilanes, as free molecules, changing the number of amino groups", "Core levels of the disubstituted silanes, SiH2X2, as free molecules, changing the group X"], "definition": "A binding energy is the energy that takes one electron out of that atom's core shell, with the other electrons relaxed and the nuclei held, as in the main line of an X-ray photoelectron spectrum (XPS). It counts from the vacuum level. A shift is this line less the other, so that a positive one is a higher binding energy. Its initial-state part is the change in the depth of the shell's Kohn–Sham level without a hole, and its final-state part is the rest, which is negative where the hole is better screened. Satellites, multiplets and vibrations are left out.", "method": "Plane-wave PAW DFT in VASP 6.6.1, in r²SCAN, HSE06, RPBE and PBEsol, all on that one structure, with a cutoff of 450 eV, real-space projectors, Gaussian smearing of 0.05 eV and a cube 17 Å wide, with the Coulomb kernel cut off. The PAW files are Si_GW, H, C and N_GW. Each energy is the difference of two self-consistent total energies, with and without the hole (ΔSCF). The hole is spherical and has no spin, and the rest of the core is frozen. The runs have no spin. The electron leaves the molecule. With a hole the bands' fillings are held, with few or no empty bands, so VASP's warnings of too few bands and of their order are expected. The energy is minimised until a step gains under 3 meV, or for at most 40 steps (twice, if those still gain over 30), in PBEsol from the ground state's orbitals, and then in each other functional from the last one's. That aims at the state which grows out of the ground state, though where the hole pulls an empty level down, electrons can drift into it. Charges are Bader's, from critic2, and count the hole's own. They're only a rough guide to a shift, since a hole makes its atom's basin swell, and the border between two atoms of one element moves easily.", "scale": "The calculation gives only differences, so each functional is made to match one measured line of each element, which no shift depends on: Si 2p3/2 at 107.1 eV in SiH4 gas (our estimate from the 107.3 eV that Ozaki et al., 2016 give for Si 2p, which we take for the doublet's centre); C 1s at 290.84 eV in CH4 gas (as given by Wang and Chong, 2025); N 1s at 405.52 eV in NH3 gas (as given by Jana and Herbert, 2023).", "known_errors": "Our lab check was on free molecules. r²SCAN missed 90 measured shifts between two gases or two atoms of one by 0.14 eV on average, or 7% of their mean size (HSE06 by 0.16 eV, RPBE by 0.21 eV and PBEsol by 0.17 eV), and by 0.8 at most, and had the right sign in 86 of the 86 of 0.2 eV or more. That met our own marks. On the molecules by which we chose the PAW files, r²SCAN's shifts differed on average from those of all-electron PySCF, whose whole core relaxes, by 0.18 eV for Si (7%; 6 molecules; 0.11 eV in the final-state part alone), 0.05 eV for C (1%; 10 molecules; 0.03 eV in the final-state part alone) and 0.04 eV for N (1%; 8 molecules; 0.02 eV in the final-state part alone). A line also depends on its structure: bonds 0.02 Å shorter moved one molecule's Hf 4f by 0.22 eV.", "lines": [{"line": "Si 2p3/2", "atom": "Si1", "which_is": "Si bonded to 2 H and 2 N", "atoms_like_it_with_itself": 1, "bond_lengths_ang": {"H": [1.49, 1.49], "N": [1.71, 1.71]}, "binding_energy_eV": {"r²SCAN": 106.34, "HSE06": 106.38, "RPBE": 106.26, "PBEsol": 106.28}, "shifts": [{"from": "free SiH4's Si bonded to 4 H", "eV": {"r²SCAN": -0.76, "HSE06": -0.72, "RPBE": -0.84, "PBEsol": -0.82}, "initial-state_part_in_r²SCAN_eV": -0.26, "final-state_part_in_r²SCAN_eV": -0.5}], "in_r²SCAN": {"bader_charge_without_and_with_the_hole_e": [2.86, 2.44]}}, {"line": "C 1s", "atom": "C2", "which_is": "C bonded to 3 H and N", "atoms_like_it_with_itself": 4, "bond_lengths_ang": {"H": [1.09, 1.1, 1.1], "N": [1.45]}, "binding_energy_eV": {"r²SCAN": 291.26, "HSE06": 291.27, "RPBE": 291.18, "PBEsol": 291.24}, "shifts": [{"from": "free CH4's C bonded to 4 H", "eV": {"r²SCAN": 0.42, "HSE06": 0.43, "RPBE": 0.34, "PBEsol": 0.4}, "initial-state_part_in_r²SCAN_eV": 1.09, "final-state_part_in_r²SCAN_eV": -0.67}], "in_r²SCAN": {"bader_charge_without_and_with_the_hole_e": [0.42, -0.76]}}, {"line": "N 1s", "atom": "N3", "which_is": "N bonded to 2 C and Si", "atoms_like_it_with_itself": 2, "bond_lengths_ang": {"C": [1.45, 1.45], "Si": [1.71]}, "binding_energy_eV": {"r²SCAN": 403.99, "HSE06": 404.03, "RPBE": 403.94, "PBEsol": 404.15}, "shifts": [{"from": "free NH3's N bonded to 3 H", "eV": {"r²SCAN": -1.53, "HSE06": -1.49, "RPBE": -1.58, "PBEsol": -1.37}, "initial-state_part_in_r²SCAN_eV": 0.11, "final-state_part_in_r²SCAN_eV": -1.64}], "in_r²SCAN": {"bader_charge_without_and_with_the_hole_e": [-1.56, -1.33]}}], "agreement_of_the_functionals": {"shifts_whose_sign_they_agree_on": 3, "shifts_whose_sign_they_disagree_on": 0, "their_mean_span": "0.14 eV, or 15% of the shifts' mean size"}, "structure": {"about": "In Å. The atoms with lines are numbered.", "atoms": ["Si1 0.00 0.00 0.00", "C2 -0.07 -0.07 2.76", "N3 -0.08 0.73 1.55", "H -1.16 -0.85 -0.39", "H 0.07 1.17 -0.93", "C 1.30 -2.35 -0.75", "N 1.32 -1.09 -0.04", "C 2.65 -0.68 0.36", "H 0.28 -2.63 -1.01", "H 1.88 -2.31 -1.68", "H 1.73 -3.15 -0.13", "H 3.31 -0.54 -0.50", "H 2.60 0.26 0.92", "H 3.11 -1.43 1.01", "C -0.46 2.11 1.77", "H -1.07 -0.12 3.22", "H 0.25 -1.09 2.53", "H 0.62 0.35 3.50", "H -0.42 2.67 0.84", "H 0.22 2.58 2.49", "H -1.48 2.19 2.17"]}, "run_times": ["the ground state of a molecule in VASP, in PBEsol and then RPBE and then r²SCAN and then HSE06 (21 atoms): 242 s on 16 vCPUs (AMD EPYC).", "a core hole of a molecule in VASP, in PBEsol and then RPBE and then r²SCAN and then HSE06, 3 runs (21 atoms): 283 to 294 s each on 16 vCPUs (AMD EPYC)."]}